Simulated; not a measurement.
{"formula": "TcBr3", "space_group": "Pmmn", "property": "infrared spectrum", "method": {"name": "r²SCAN+rVV10, from the harmonic vibrations at Γ and the Born charges, with those charges from Berry phases, and with the electronic permittivity in PBEsol+U (U = 3.5 eV on Tc)", "program": "dft", "known_error": "In our tests of r²SCAN on 200 measured infrared and Raman lines of 41 crystals, half of the frequencies were within 1.6% and nine in ten within 7%, soft ones worst, but no intensity was compared with a measurement; none of those tests was on a magnet."}, "notes": ["By symmetry, the optical modes are 8Ag + 3B1g + 6B2g + 7B3g, seen in Raman spectra alone; 7B1u + 6B2u + 5B3u, seen in infrared spectra alone; and 3Au, seen in neither.", "Only a few kinds of bond are examined in naming a mode's motion, so it may also stretch others.", "The magnetic order has less symmetry than the atoms, and the modes are averaged over its domains, so any splitting that it causes is left out.", "The lines are at their harmonic, transverse frequencies. Stability away from Γ wasn't calculated. Intensities are areas, averaged over directions and for a mole of the formula as it's written. A relative one has the largest as 100, and is null where symmetry forbids the line. Brackets give the direction of the field that is absorbed. Only the main shares of the kinetic energy are given.", "The remaining notes are on the crystal's structure and ground state.", "A real form can lie above another if it is made at high pressure or temperature. DFT can also misrank two forms, as r²SCAN puts rutile above anatase, and hcp Co above bcc.", "Without a U, the gap in r²SCAN+rVV10 of a compound with moments on an open d shell can be several times too narrow.", "r²SCAN+rVV10 can choose the wrong magnetic order, or give one to a crystal that really has none."], "caution": "Some of these results are doubtful; see the notes after them.", "structure": {"origin_choice": 2, "cell": {"a": 6.026, "b": 11.197, "c": 6.47}, "sites": [["Tc", "4f", 0.023, 0.25, 0.242], ["Br", "2a", 0.25, 0.25, 0.9167], ["Br", "2b", 0.25, 0.75, 0.4559], ["Br", "4e", 0.25, 0.0869, 0.404], ["Br", "4e", 0.25, 0.599, 0.9086]], "relaxed_in": "r²SCAN+rVV10", "starting_structure": "a measured one from the Crystallography Open Database"}, "values": {"infrared_active_lines": 18, "strongest_line_cm-1": 208, "its_intensity_km_per_mol": 120, "total_intensity_km_per_mol": 214, "highest_polar_longitudinal_frequency_cm-1": 274, "lines": [{"frequency_cm-1": 17, "symmetry": "B2g", "relative_intensity": null, "raman_active": true, "kinetic_energy": "Br 71%, Tc 29%"}, {"frequency_cm-1": 31, "symmetry": "Ag", "relative_intensity": null, "raman_active": true, "kinetic_energy": "Br 69%, Tc 31%"}, {"frequency_cm-1": 35, "symmetry": "B2u (∥ b)", "relative_intensity": 0, "raman_active": false, "kinetic_energy": "Br 100%"}, {"frequency_cm-1": 44, "symmetry": "B3g", "relative_intensity": null, "raman_active": true, "kinetic_energy": "Br 74%, Tc 26%"}, {"frequency_cm-1": 51, "symmetry": "B3g", "relative_intensity": null, "raman_active": true, "kinetic_energy": "Br 95%"}, {"frequency_cm-1": 62, "symmetry": "B2g", "relative_intensity": null, "raman_active": true, "kinetic_energy": "Br 100%"}, {"frequency_cm-1": 72, "symmetry": "B3u (∥ a)", "relative_intensity": 0, "raman_active": false, "kinetic_energy": "Br 100%"}, {"frequency_cm-1": 77, "symmetry": "B3g", "relative_intensity": null, "raman_active": true, "kinetic_energy": "Br 98%"}, {"frequency_cm-1": 81, "symmetry": "Ag", "relative_intensity": null, "raman_active": true, "kinetic_energy": "Br 99%"}, {"frequency_cm-1": 82, "symmetry": "B2u (∥ b)", "relative_intensity": 0, "raman_active": false, "kinetic_energy": "Br 98%"}, {"frequency_cm-1": 89, "symmetry": "B1u (∥ c)", "relative_intensity": 0, "raman_active": false, "kinetic_energy": "Br 98%"}, {"frequency_cm-1": 90, "symmetry": "B3g", "relative_intensity": null, "raman_active": true, "kinetic_energy": "Br 100%"}, {"frequency_cm-1": 98, "symmetry": "B2u (∥ b)", "relative_intensity": 0, "raman_active": false, "kinetic_energy": "Br 100%"}, {"frequency_cm-1": 102, "symmetry": "Au", "relative_intensity": null, "raman_active": false, "kinetic_energy": "Br 78%, Tc 22%"}, {"frequency_cm-1": 103, "symmetry": "B3u (∥ a)", "relative_intensity": 0, "raman_active": false, "kinetic_energy": "Br 78%, Tc 22%"}, {"frequency_cm-1": 104, "symmetry": "B2g", "relative_intensity": null, "raman_active": true, "kinetic_energy": "Br 77%, Tc 23%"}, {"frequency_cm-1": 108, "symmetry": "B1g", "relative_intensity": null, "raman_active": true, "kinetic_energy": "Br 77%, Tc 23%"}, {"frequency_cm-1": 117, "symmetry": "B3g", "relative_intensity": null, "raman_active": true, "kinetic_energy": "Br 91%"}, {"frequency_cm-1": 120, "symmetry": "Ag", "relative_intensity": null, "raman_active": true, "kinetic_energy": "Br 90%"}, {"frequency_cm-1": 121, "symmetry": "B1u (∥ c)", "relative_intensity": 0, "raman_active": false, "kinetic_energy": "Br 89%"}, {"frequency_cm-1": 123, "symmetry": "B2u (∥ b)", "relative_intensity": 0, "raman_active": false, "kinetic_energy": "Br 90%"}, {"frequency_cm-1": 142, "symmetry": "Ag", "relative_intensity": null, "raman_active": true, "kinetic_energy": "Br 75%, Tc 25%"}, {"frequency_cm-1": 142, "symmetry": "B1u (∥ c)", "relative_intensity": 0, "raman_active": false, "kinetic_energy": "Br 75%, Tc 25%"}, {"frequency_cm-1": 144, "symmetry": "Au", "relative_intensity": null, "raman_active": false, "kinetic_energy": "Br 100%"}, {"frequency_cm-1": 146, "symmetry": "B1g", "relative_intensity": null, "raman_active": true, "kinetic_energy": "Br 100%"}, {"frequency_cm-1": 170, "symmetry": "B3u (∥ a)", "relative_intensity": 3, "raman_active": false, "kinetic_energy": "Br 100%"}, {"frequency_cm-1": 172, "symmetry": "B2g", "relative_intensity": null, "raman_active": true, "kinetic_energy": "Br 100%"}, {"frequency_cm-1": 181, "symmetry": "B2u (∥ b)", "relative_intensity": 2, "raman_active": false, "kinetic_energy": "Br 98%", "motion": "stretches Tc–Br"}, {"frequency_cm-1": 181, "symmetry": "B1u (∥ c)", "relative_intensity": 2, "raman_active": false, "kinetic_energy": "Br 98%", "motion": "stretches Tc–Br"}, {"frequency_cm-1": 182, "symmetry": "Ag", "relative_intensity": null, "raman_active": true, "kinetic_energy": "Br 98%", "motion": "stretches Tc–Br"}, {"frequency_cm-1": 182, "symmetry": "B3g", "relative_intensity": null, "raman_active": true, "kinetic_energy": "Br 98%", "motion": "stretches Tc–Br"}, {"frequency_cm-1": 204, "symmetry": "B1u (∥ c)", "relative_intensity": 0, "raman_active": false, "kinetic_energy": "Br 99%", "motion": "stretches Tc–Br"}, {"frequency_cm-1": 207, "symmetry": "Ag", "relative_intensity": null, "raman_active": true, "kinetic_energy": "Br 98%", "motion": "stretches Tc–Br"}, {"frequency_cm-1": 208, "symmetry": "B3u (∥ a)", "relative_intensity": 100, "raman_active": false, "kinetic_energy": "Tc 71%, Br 29%", "motion": "stretches Tc–Br"}, {"frequency_cm-1": 209, "symmetry": "B2g", "relative_intensity": null, "raman_active": true, "kinetic_energy": "Tc 71%, Br 29%", "motion": "stretches Tc–Br"}, {"frequency_cm-1": 219, "symmetry": "B3u (∥ a)", "relative_intensity": 1, "raman_active": false, "kinetic_energy": "Tc 78%, Br 22%", "motion": "stretches Tc–Br"}, {"frequency_cm-1": 220, "symmetry": "B2g", "relative_intensity": null, "raman_active": true, "kinetic_energy": "Tc 77%, Br 23%", "motion": "stretches Tc–Br"}, {"frequency_cm-1": 222, "symmetry": "Au", "relative_intensity": null, "raman_active": false, "kinetic_energy": "Tc 78%, Br 22%", "motion": "stretches Tc–Br"}, {"frequency_cm-1": 222, "symmetry": "B1g", "relative_intensity": null, "raman_active": true, "kinetic_energy": "Tc 77%, Br 23%", "motion": "stretches Tc–Br"}, {"frequency_cm-1": 258, "symmetry": "B2u (∥ b)", "relative_intensity": 35, "raman_active": false, "kinetic_energy": "Tc 56%, Br 44%", "motion": "stretches Tc–Br"}, {"frequency_cm-1": 258, "symmetry": "B1u (∥ c)", "relative_intensity": 35, "raman_active": false, "kinetic_energy": "Tc 55%, Br 45%", "motion": "stretches Tc–Br"}, {"frequency_cm-1": 263, "symmetry": "Ag", "relative_intensity": null, "raman_active": true, "kinetic_energy": "Tc 56%, Br 44%", "motion": "stretches Tc–Br"}, {"frequency_cm-1": 270, "symmetry": "B3g", "relative_intensity": null, "raman_active": true, "kinetic_energy": "Tc 56%, Br 44%", "motion": "stretches Tc–Br"}, {"frequency_cm-1": 271, "symmetry": "Ag", "relative_intensity": null, "raman_active": true, "kinetic_energy": "Tc 72%, Br 28%", "motion": "stretches Tc–Br"}, {"frequency_cm-1": 274, "symmetry": "B1u (∥ c)", "relative_intensity": 0, "raman_active": false, "kinetic_energy": "Tc 74%, Br 26%", "motion": "stretches Tc–Br"}]}, "ground_state": {"method": "r²SCAN+rVV10", "program": "dft", "energy_above_hull_meV_per_atom": 31, "magnetic_order": "antiferromagnetic"}, "notes_on_the_results": {"notes": ["HSE06 gave no electronic permittivity. The response to a field didn't converge with the k-points of our usual mesh, and no finer one was run. So PBEsol stood in for HSE06, with a U of 3.5 eV on Tc. In our tests PBEsol+U's value was 8 to 34% above HSE06's in seven magnets, and 81% in one with a narrow gap, so it doesn't compare well with another crystal's in HSE06.", "The Born charges, as means over directions and each element's atoms, are 2.07 for Tc and −0.69 for Br. A line's dipole needn't follow from the mean Born charges, since their principal values run from 1.62 to 2.97 for Tc and from −1.35 to −0.08 for Br.", "The lowest vibration at Γ, at 17 cm⁻¹, is too near zero to tell whether the crystal would distort.", "The remaining notes are on the crystal's structure and ground state.", "Another structure of this formula, one built by analogy with a form of TcCl₃, in space group R-3m, lies 22 meV per atom below the crystal.", "In its magnetic order, a distortion shifts atoms by up to 0.04 Å, which is averaged out in the structure that is given."]}, "run_times": {"this_property": ["r²SCAN+rVV10 finite-difference Γ-point phonons with their ground state (32 atoms, 45 k-points, spin-polarised): 55 min on 16 vCPUs (Intel Xeon).", "r²SCAN+rVV10 single point with Berry-phase polarisation, 27 runs (32 atoms, 75 k-points, spin-polarised): 68 s to 9.9 min each on 16 vCPUs, summing to 2.7 h.", "HSE06 single point (32 atoms, 9 k-points, spin-polarised): 53 s on 16 vCPUs (AMD EPYC).", "HSE06 DFPT permittivity and Born charges with their ground state (32 atoms, 9 k-points, spin-polarised): 3.2 h on 32 vCPUs (Intel Xeon).", "PBEsol+U single point, 2 runs (32 atoms, 12 k-points, spin-polarised): 23 to 37 s each on 4 vCPUs (AMD EPYC).", "PBEsol+U single point (32 atoms, 45 k-points, spin-polarised): 28 s on 16 vCPUs (Intel Xeon).", "PBEsol+U search for the lowest filling of the orbitals (32 atoms, 9 k-points, spin-polarised, light settings): 3.2 min on 4 vCPUs (AMD EPYC).", "PBEsol+U single point with band energies, 3 runs (32 atoms, 45 k-points, spin-polarised): from 13 s (bands at 10 k-points) to 84 s (bands at 42 k-points) on 16 vCPUs, summing to 2.2 min.", "PBEsol+U DFPT permittivity and Born charges with their ground state (32 atoms, 9 k-points, spin-polarised): 9.9 min on 16 vCPUs (Intel Xeon).", "PBEsol+U DFPT permittivity and Born charges with their ground state (32 atoms, 30 k-points, 48-point k-mesh for the field's response in a reduced basis, spin-polarised): 14 min on 32 vCPUs (Intel Xeon).", "Together these used 173 vCPU-hours."]}}